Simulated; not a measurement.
{"formula": "MnPd", "space_group": "P4/mmm", "property": "shifts of the vibrations at Γ with pressure", "method": {"name": "harmonic modes at Γ, from force constants by displacements in r²SCAN, in cells with 2% less and more volume, with the shape and atoms relaxed, in the same magnetic order", "program": "The DFT code, with our own scripts for the modes and their slopes", "known_error": "In our only test on a metal, Sb, the slope was nearly twice the measured one, while in 14 insulators without moments, half of 62 measured slopes, all under 10 cm⁻¹ per GPa, were met within 0.4."}, "notes": ["A Grüneisen parameter is −d ln ν/d ln V, and a slope is that times the frequency over the bulk modulus, both at zero pressure and 0 K.", "In our tests, two codes' Grüneisen parameters differed by up to 0.15 for lines above 170 cm⁻¹, and mostly by up to 0.4 for those from 90 to 150, and none under 90 was compared.", "The k-points can move a metal's low modes far: in our tests a denser mesh raised one by half in one metal, and made a large imaginary one real in another.", "The remaining notes are on the crystal's structure and ground state.", "r²SCAN can give a metal moments that are too large, or that the real one lacks, and can choose the wrong order.", "r²SCAN's large moments on Mn made several metals' volumes over 5% too large in our tests."], "caution": "Some of these results are doubtful; see the notes after them.", "structure": {"cell": {"a": 2.847, "c": 3.626}, "sites": [["Mn", "1a", 0, 0, 0], ["Pd", "1d", 0.5, 0.5, 0.5]], "relaxed_in": "r²SCAN", "starting_structure": "a calculated one from the Materials Project"}, "values": {"highest_mode_slope_cm-1_per_GPa": 3.6, "highest_mode_gruneisen_parameter": 2.27, "least_gruneisen_parameter_of_modes_from_50_cm-1": 1.86, "modes": [{"frequency_cm-1": 179, "symmetry": "Eu", "allowed_in": "infrared", "gruneisen_parameter": 1.86, "slope_cm-1_per_GPa": 2.4, "kinetic_energy_and_motion": "Mn 66%, Pd 34%"}, {"frequency_cm-1": 224, "symmetry": "A2u", "allowed_in": "infrared", "gruneisen_parameter": 2.27, "slope_cm-1_per_GPa": 3.6, "kinetic_energy_and_motion": "Mn 66%, Pd 34%"}], "bulk_modulus_GPa": 141, "percent_change_of_axes_for_1_percent_of_volume": {"a": 0.4, "c": 0.2}}, "ground_state": {"method": "r²SCAN", "program": "dft", "energy_above_hull_meV_per_atom": 0, "magnetic_order": "antiferromagnetic"}, "notes_on_the_results": {"notes": ["If it's really a metal, free electrons largely hide the infrared lines.", "A separate calculation of its harmonic spectrum, by frozen waves, found no imaginary mode at its own wavevectors.", "The remaining notes are on the crystal's structure and ground state.", "The crystal's relaxation began in space group Pm-3m with 2 atoms in the primitive cell, and didn't keep that symmetry.", "Against the structure on which the magnetic orders were first compared, the lowest one's relaxation strains the crystal by up to 15.3%."]}, "run_times": {"this_property": ["r²SCAN relaxation in a fixed cell, 5 runs (4 atoms, 3,528 k-points, spin-polarised, 1 step): 10 to 12 s each on 16 vCPUs (AMD EPYC), summing to 54 s.", "r²SCAN finite-difference Γ-point phonons with their ground state, 3 runs (4 atoms, 3,328 k-points, spin-polarised): 2.4 to 3.5 min each on 16 vCPUs (AMD EPYC), summing to 9.0 min.", "Together these used 2.6 vCPU-hours."]}}